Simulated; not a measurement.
{"formula": "CoPd2Pt6", "space_group": "P-6m2", "property": "electric field gradients and quadrupole couplings", "method": {"name": "r²SCAN", "program": "our DFT code", "known_error": "In our tests on 74 crystals, none a known magnet or with a U, 83 quadrupole couplings lay typically 10% from the measured ones, but small ones can be far off, and in four salts with nearly degenerate d orbitals Fe's Mössbauer splittings were mostly 1.6 to 3 times too large."}, "notes": ["The gradients are for atoms at rest. Vzz is the tensor's principal value of largest size. A coupling is the size of eQVzz/h, for the isotope's tabulated quadrupole moment Q (Stone, IAEA, INDC(NDS)-0833, 2021). A site's number counts its element's sites in the structure's order. The gradients are calculated with harder PAW data than usual, which can change the gradients at elements other than Pt by about a tenth.", "Spin–orbit coupling is left out, which can move the gradients at and beside Pt. In our tests it moved some heavy elements' by next to nothing, and Bi's in Bi₂Se₃ by over half.", "The gradients are those of the magnetic state, whose order, uneven filling of the orbitals or slight distortion can give a site a gradient or an asymmetry that the structure's symmetry forbids. Where it makes a site's atoms differ, the largest is given. An NQR line leaves out the hyperfine field of that order, which would split it.", "The remaining notes are on the crystal's structure and ground state.", "r²SCAN puts the magnetic metals Cr, Fe and Co too low in energy beside many of their compounds, so one that has been made can seem unstable, most of all where that element is among its competing phases.", "r²SCAN can give a metal moments that are too large, or that the real one lacks, and can choose the wrong order."], "caution": "Some of these results are doubtful; see the notes after them.", "values": {"sites": {"Co": {"Vzz_1e21_V_per_m2": -2.24, "asymmetry": 0.0, "isotope": "59Co", "quadrupole_coupling_size_MHz": 22.7, "highest_NQR_line_MHz": 4.87}, "Pd": {"Vzz_1e21_V_per_m2": -1.87, "asymmetry": 0.0, "isotope": "105Pd", "quadrupole_coupling_size_MHz": 29.8, "highest_NQR_line_MHz": 8.95}}}, "structure": {"cell": {"a": 2.725, "c": 21.004}, "sites": [["Co", "1a", 0, 0, 0], ["Pd", "2h", "1/3", "2/3", 0.3266], ["Pt", "2g", 0, 0, 0.2142], ["Pt", "2g", 0, 0, 0.4378], ["Pt", "2h", "1/3", "2/3", 0.0988]], "relaxed_in": "r²SCAN", "starting_structure": "a calculated one from the Alexandria database"}, "ground_state": {"method": "r²SCAN", "program": "our DFT code", "energy_above_hull_meV_per_atom": 73, "magnetic_order": "antiferromagnetic"}, "notes_on_the_results": {"notes": ["At Pt1, a coarser mesh of k-points changes the gradient by 18%.", "At Pt2, a coarser mesh of k-points changes the gradient by 17%.", "By Löwdin's projections, Pt1's d orbitals hold 8.97 electrons, and dxy + dx²−y² − (dxz + dyz)/2 − dz² is −0.22, with z along the axis of Vzz; Pt2's d orbitals hold 8.91 electrons, and dxy + dx²−y² − (dxz + dyz)/2 − dz² is −0.10, with z along the axis of Vzz; Pt3's d orbitals hold 8.98 electrons, and dxy + dx²−y² − (dxz + dyz)/2 − dz² is −0.07, with z along the axis of Vzz. These counts move charge from anions to cations, so they compare only between sites with like neighbours, and to about 0.03 electron. A positive imbalance makes Vzz more positive, but uneven p orbitals, which aren't counted, often outweigh it.", "The gradient at Pd, Pt1, Pt2 and Pt3 is what is left of large parts that cancel. In our repeats of gradients over 0.3 × 10²¹ V/m² that passed our other checks, our DFT code's and VASP's sizes differed by over a quarter at 3 of 36 sites of Pd and 12 of 55 of Pt.", "At Co and Pd, a coarser mesh of k-points may change the gradient by up to a quarter, or by 0.04 × 10²¹ V/m² where it is small."]}, "run_times": {"this_property": ["Our DFT code, r²SCAN single point with electric field gradients, 2 runs (18 atoms, spin-polarised, 800 eV cutoff): 3.8 min (648 k-points) and 7.2 min (1,058 k-points) on 16 vCPUs.", "Our DFT code, r²SCAN single point (18 atoms, 648 k-points, spin-polarised): 82 s on 16 vCPUs (AMD EPYC).", "Together these used 3.3 vCPU-hours."]}}